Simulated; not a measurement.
{"formula": "SrLuCuS3", "space_group": "Cmcm", "property": "dielectric response", "method": {"name": "r²SCAN perturbation theory, at 0 K", "program": "dft", "known_error": "In our tests against measurements, in r²SCAN, electronic permittivities over 5, in transition metals' compounds, were typically 16% too high (12 crystals), and static ones under 20 in those compounds were 13% off (10, mostly measured at room temperature)."}, "notes": ["Our six compounds of Cu had electronic permittivities 15 to 38% too high.", "The indices and the reflectance, at normal incidence, hold well below the gap and above the vibrations, and the polarisability is by Clausius and Mossotti's relation. A single permittivity is a mean over directions, and the single index and the reflectance follow from the mean electronic permittivity. The principal indices are listed lowest first, and the birefringence is their spread.", "Tensors have x along a and y in the plane of a and b, and a Born tensor is that of the atom at its site's listed position, with a row for each direction of the field. An element's sites are numbered in the structure's order.", "The listed frequencies are harmonic, at Γ and transverse, with each degenerate set given once. Stability away from Γ wasn't calculated.", "The remaining notes are on the crystal's structure and ground state.", "r²SCAN puts Cu's and Ag's filled d levels too high, so such a compound's gap is typically 0.6 to 1.1 eV too narrow, and can close."], "caution": "Some of these results are doubtful; see the notes after them.", "values": {"static_permittivity": 14.6, "electronic_permittivity": 6.05, "ionic_permittivity": 8.52, "refractive_index": 2.46, "principal_refractive_indices": [2.341, 2.514, 2.519], "birefringence": 0.178, "reflectance_below_the_gap": 0.178, "electronic_polarisability_Å3_per_formula_unit": 18.9, "static_permittivity_tensor": [[14.3, 0, 0], [0, 11.7, 0], [0, 0, 17.7]], "electronic_permittivity_tensor": [[6.35, 0, 0], [0, 5.48, 0], [0, 0, 6.32]], "born_charges_e": [{"site": "Sr", "mean": 2.79, "tensor": [[2.52, 0, 0], [0, 3.41, 0], [0, 0, 2.45]]}, {"site": "Lu", "mean": 3.66, "tensor": [[4.31, 0, 0], [0, 2.28, 0.25], [0, 0.32, 4.4]]}, {"site": "Cu", "mean": 0.32, "tensor": [[0.35, 0, 0], [0, 0.32, 0], [0, 0, 0.28]]}, {"site": "S1", "mean": -2.21, "tensor": [[-1.91, 0, 0], [0, -1.8, 0], [0, 0, -2.93]]}, {"site": "S2", "mean": -2.28, "tensor": [[-2.63, 0, 0], [0, -2.11, 0.26], [0, 0.39, -2.1]]}], "infrared_active_frequencies_cm-1": [55, 84, 100, 104, 107, 113, 127, 137, 191, 200, 236, 236, 254, 271, 279, 284], "permittivity_that_each_adds": [0.77, 0.11, 0.55, 0.02, 0.12, 0.58, 0.0, 1.07, 2.46, 1.64, 0.89, 0.2, 0.07, 0.0, 0.04, 0.0], "other_optical_frequencies_cm-1": [65, 75, 80, 83, 104, 114, 128, 187, 217, 219, 235, 242, 251, 271, 280, 305, 308], "highest_polar_longitudinal_frequency_cm-1": 300}, "structure": {"cell": {"a": 3.889, "b": 12.977, "c": 10.01}, "sites": [["Sr", "4c", 0, 0.2518, 0.25], ["Lu", "4a", 0, 0, 0], ["Cu", "4c", 0, 0.5283, 0.25], ["S", "4c", 0, 0.9256, 0.25], ["S", "8f", 0, 0.3653, 0.5648]], "relaxed_in": "r²SCAN", "starting_structure": "a measured one from the Crystallography Open Database"}, "ground_state": {"method": "r²SCAN", "program": "dft", "energy_above_hull_meV_per_atom": 0, "magnetic_order": "none"}, "notes_on_the_results": {"notes": ["The k-mesh may be coarse for the vibrations. It wasn't refined further, since a small error in their forces would change the static permittivity by under 4%.", "Of the 8.52 that the ions add to the mean permittivity, 2.46 comes from the vibration at 191 cm⁻¹ (kinetic energy 79% S and 12% Lu), 1.64 from that at 200 cm⁻¹ (75% S, 14% Lu and 10% Cu) and 1.07 from that at 137 cm⁻¹ (78% Sr and 12% Lu). The lowest vibration that adds 0.1 or more is at 55 cm⁻¹ (44% Lu, 42% Sr and 11% S), and adds 0.77. The polar vibrations' mean frequency, weighted by what each adds and taken over inverse squares, is 123 cm⁻¹.", "The lowest optical vibration's kinetic energy is 44% Lu, 42% Sr and 11% S, and the highest one's 99% S.", "The structure's symmetry forbids piezoelectricity.", "The remaining notes are on the crystal's structure and ground state.", "An estimate puts this formula's other structure higher. It rests on a stored DFT result in the DFT code's r²SCAN+rVV10, shifted by a fit to the scale of the DFT code's r²SCAN. Only the shift depends on a structure that a learned potential relaxed."]}, "run_times": {"this_property": ["r²SCAN DFPT Γ-point phonons, permittivity and Born charges with their ground state (12 atoms, 81 k-points, further k-points of its own for the field's response): 51 s on 16 vCPUs (AMD EPYC)."]}}